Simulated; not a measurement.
{"formula": "Y2MgVO6", "space_group": "P2_1/c", "property": "lattice thermal conductivity", "of": {"temperature_K": 600}, "method": {"name": "the phonons' Boltzmann equation with three-phonon, four-phonon and isotope scattering but none by spins, and wave-like tunnelling between branches, on forces from r²SCAN+U", "program": "The DFT code, phono3py 4.13 and FourPhonon 1.3, with our own scripts for the force constants", "known_error": "Our test against measurement left out runs that failed such a check."}, "notes": ["The crystal is taken as perfectly ordered, and any mixing of its elements on one kind of site, as in a solid solution, would usually lower the conductivity, and greatly if their masses differ widely.", "Wavevectors q are in the reciprocal axes of the conventional cell.", "The remaining notes are on the crystal's structure and ground state.", "r²SCAN+U can choose the wrong magnetic order, or give one to a crystal that really has none.", "A U can give moments to a compound with one d electron that really has none, as it does the metal SrVO₃, and VO₂, whose ions really pair."], "caution": "Some of these results are doubtful; see the notes after them.", "values": {"conductivity_W_per_m_K": null}, "structure": {"cell": {"a": 5.282, "b": 5.609, "c": 9.129, "beta": 124.96}, "sites": [["Y", "4e", 0.2265, 0.0688, 0.7482], ["Mg", "2a", 0, 0, 0], ["V", "2d", 0.5, 0, 0.5], ["O", "4e", 0.1455, 0.1906, 0.4463], ["O", "4e", 0.2529, 0.7036, 0.4398], ["O", "4e", 0.3708, 0.0366, 0.2623]], "relaxed_in": "r²SCAN+U (U = 1 eV on V)", "starting_structure": "a calculated one from the Alexandria database"}, "ground_state": {"method": "r²SCAN+U", "program": "dft", "energy_above_hull_meV_per_atom": 5, "magnetic_order": "antiferromagnetic"}, "notes_on_the_results": {"notes": ["The conductivity isn't settled, since the fitted force constants miss the cubic forces by 30.6%, where the limit is 25%. That is a failure of the fit, which in a magnet or a metal can come of the electrons changing their state as the atoms move.", "The solution itself came to 3.33 W/(m K), as a mean over directions. That and the figures below may be far off, and count as no values. The force constants were fitted to the forces in 36 randomly displaced supercells, with Born charges found by perturbation theory with PBEsol+U, on the crystal as relaxed in that, with a U of 2.4 eV on V.", "By direction, the solution came to 3.42 W/(m K) along a, 3.15 along b and 3.59 along c, and its principal values are 3.15, 3.25 and 3.60. The lowest lies along b.", "The forces are those of the antiferromagnetic state that was calculated, at 0 K. Its spins or orbitals then have less symmetry than the crystal, so the fit averages the force constants over their domains, and misses the harmonic forces by 0.8%. Heat that the spins carry is left out, and so is their scattering of phonons. That scattering would lower the lattice's part, above all where the spins are disordered. In our test at 300 K, MnF₂, MnO and MnTe, and NiO and Fe₂O₃ with a U, came out at 0.7 to 1.4 times their measured conductivities, but Cr₂O₃ at 3.4 times.", "The heat capacity is 3.48 MJ/(m³ K). In displacements as large as classical thermal motion's, the cubic forces are 20% of the harmonic ones. The strongest bonds set that figure, which says little of a loosely held atom. Over all the modes, most of which carry little heat, the phonons' widths are on average 4.6% of their frequencies. Four-phonon collisions make 7% of the scattering of those that carry the heat.", "Half of the heat is carried by phonons below 69 cm⁻¹, and nine tenths below 303, in a spectrum that reaches 717. Half is carried by free paths of over 21 nm, in modes that hold 0.39% of the heat capacity. Half is carried by phonons that are faster than 3.7 km/s, and half by those that live longer than 4.3 ps. These medians follow whichever modes still carry the heat, so more scattering can raise them.", "By frequency, in steps of 50 cm⁻¹ from zero, the shares of the heat are 20, 53, 9, 4, 3, 1, 2, 2, 2 and 1%, with 4% above 500. By branch, counted from the lowest at each wavevector, the first 6 carry 22, 27, 26, 3, 1 and 1%, and the other 54 together 20%.", "These are the 8 modes with the largest shares of the heat on this mesh of 315 wavevectors, each with its number of equivalent wavevectors, its frequency, speed and lifetime, and their joint share: branch 3 at q = (1/9, 0, −1/5), ×2, 61 cm⁻¹, 7.3 km/s, 12 ps, 5.3%; branch 3 at q = (1/9, 0, 0), ×2, 58 cm⁻¹, 6.6 km/s, 11 ps, 4.2%; branch 3 at q = (0, 1/7, 0), ×2, 61 cm⁻¹, 6.9 km/s, 8.9 ps, 3.9%; branch 2 at q = (0, 1/7, 0), ×2, 39 cm⁻¹, 4.5 km/s, 16 ps, 3.0%; branch 2 at q = (1/9, 1/7, −1/5), ×4, 50 cm⁻¹, 4.0 km/s, 12 ps, 2.9%; branch 3 at q = (1/9, 1/7, 0), ×4, 86 cm⁻¹, 6.4 km/s, 4.3 ps, 2.7%; branch 3 at q = (1/9, 1/7, −1/5), ×4, 86 cm⁻¹, 6.8 km/s, 3.8 ps, 2.6%; branch 3 at q = (0, 1/7, 1/5), ×4, 93 cm⁻¹, 6.5 km/s, 3.9 ps, 2.5%. The modes nearest Γ also stand for the longer waves that the mesh misses, so their shares, and those of the lowest frequencies, depend on the mesh.", "It would be 6% higher without four-phonon scattering, the same with one isotope of each element, and the same by relaxation times. Tunnelling between modes gives 25% of it, or 0.84 W/(m K), which is left out of the shares of the heat above. Our own correction for the longest sound waves, which phono3py's mesh samples poorly, gives 15% of the conductivity. In grains of 100 nm, whose walls scatter every phonon, it is 2.77 W/(m K), or 83% as much. That includes 0.84 W/(m K) of tunnelling, which was calculated again with the walls' scattering added to the modes' widths. Of the heat in those grains, tunnelling aside, half is carried below 82 cm⁻¹ and nine tenths below 364, and the lowest three branches carry 68%. With tunnelling, the conductivity within such a grain is 2.78 W/(m K) along a, 2.59 along b and 2.98 along c. Tunnelling isn't calculated again for the mean values without four-phonon scattering and with one isotope of each element, but is held at 0.84 W/(m K).", "By the fitted force constants, the lowest optical mode at Γ is 100 cm⁻¹, with 71% of its kinetic energy on Y, 16% on O and 12% on V; and the lowest mode of the waves that double the cell, at q = (0, 0, 1/2), is 75 cm⁻¹, moving the atoms mostly along a, with 55% of its kinetic energy on Y, 25% on O and 15% on V. A mode can be low because its atoms are heavy, so these shares needn't show which atom is held most loosely.", "At 600 K its phonons are strongly damped. Heat then also shifts their frequencies, which is left out, and can change the value by a third or more.", "A separate calculation of its harmonic spectrum, by frozen waves, found no imaginary mode at its own wavevectors."]}, "run_times": {"this_property": ["Drawing of randomly displaced supercells: 3 s on 4 vCPUs (AMD EPYC).", "r²SCAN+U single point, 40 runs (spin-polarised): from 98 s (120 atoms, 2×2×2 k-mesh) to 29 min (200 atoms, 12 k-points) on 16 vCPUs (AMD EPYC), summing to 3.8 h.", "PBEsol+U single point, 3 runs (40 atoms, spin-polarised): from 18 s (24 k-points) to 74 s (96 k-points) on 16 vCPUs (AMD EPYC), summing to 1.9 min.", "PBEsol+U search for the lowest filling of the orbitals (40 atoms, 6 k-points, spin-polarised, light settings): 5.0 min on 4 vCPUs (AMD EPYC).", "PBEsol+U relaxation (40 atoms, 24 k-points, spin-polarised, 7 steps): 45 s on 16 vCPUs (AMD EPYC).", "PBEsol+U single point with band energies, 3 runs (40 atoms, 96 k-points, spin-polarised): from 58 s (bands at 10 k-points) to 2.0 min (bands at 82 k-points) on 16 vCPUs (AMD EPYC), summing to 4.4 min.", "PBEsol+U DFPT permittivity and Born charges with their ground state (40 atoms, 48 k-points, further k-points of its own for the field's response, spin-polarised): 4.1 min on 16 vCPUs (AMD EPYC).", "phono3py and FourPhonon, phonon Boltzmann transport with three-phonon scattering and randomly sampled four-phonon processes, after a fit of force constants to given forces (20 atoms, 315 three-phonon q-points): 7.1 min on 16 vCPUs (AMD EPYC).", "Together these used 66 vCPU-hours."]}}